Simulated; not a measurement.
{"material": "amorphous SiO₂/largely crystalline HfO₂ with an oxide layer of Sn, at 10.9×10¹⁴ cations/cm²", "family": "thinner and thicker dipole layers between amorphous silica and largely crystalline hafnia", "design": {"dopant": "Sn", "codopant": null, "share": 50, "cations": 12}, "added_cations_1e14_per_cm2": {"Sn": 10.88}, "method": "Learned potentials made this structure. NEP89 quenched the two films, and PET-MAD relaxed them, and then, with every mass set to 25 u, melted the middle of the stack at 5000 K, held it at 3200 K for 4.5 ps, cooled it to 1400 K in 9 ps and then to 100 K, and relaxed it. r²SCAN at 500 eV (PAW, Γ point, dipole correction) then relaxed it for up to 12 steps, towards 0.12 eV/Å. Atoms tagged 0 stayed where the potentials put them, and those tagged 2 moved as one body. The undoped stacks' and crystalline oxides' values were calculated beforehand in the DFT code, with the same PAW files. A threshold shift is the vacuum step of a blank, which is the same stack with a layer of HfO₂, less this stack's. The blank's layer has as many cations as this one. What HSE06 adds to the blank is taken from a blank with eight. No cell was tested for whether bonds still join the silica to the hafnia.", "check_against_measurements": "At this dose the method failed its check. With La, Al and Y, mean shifts from the blank were 0.37 V off, where predicting no shift gives 0.29, though the three came out in the measured order. From the stack with no layer, which wasn't the check's zero, they were 0.20 V off. The measured values were interpolated or scaled from other doses, and the other elements and quantities are unchecked at this one. No measured shift was compared for Sn.", "limits": "There is no silicon channel, gate metal or fixed charge, and the layer was put at the interface by hand. The potentials have no explicit long-range electrostatics. PET-MAD's energies favour large dipoles more than r²SCAN's do, so it probably exaggerates differences between layers. The slab's free faces can set its gap. The melt's height is fixed by an assumed volume for each oxide, which the added thickness mostly repeats.", "note": "This is one small glass. Its step scatters from glass to glass by 0.6 to 1.2 V, depending on the layer, so only the mean of many is a prediction. A state's shares are as the DFT code divides it among the atoms, and another division would give other shares.", "zero_of_the_shifts": "The blank only adds HfO₂ to HfO₂, which should shift nothing, yet its vacuum step lies 0.41 ± 0.05 V from that of the stack with no layer, for an unknown cause. So the zero of these shifts is unsure by about that much, and those from the blank were mostly more negative than the measured ones.", "threshold_shift_of_all_cells_V": {"mean": 0.073, "standard_error": 0.07, "cells": 122, "mean_from_the_stack_with_no_layer": 0.473}, "r2SCAN": {"vacuum_step_hafnia_less_silica_eV": -0.61, "slab_gap_eV": 1.564, "highest_filled_state_shares": {"O": 0.94, "Si": 0.0, "Hf": 0.06, "Sn": 0.0}, "lowest_empty_state_shares": {"O": 0.6, "Si": 0.02, "Hf": 0.02, "Sn": 0.36}, "threshold_shift_V": 0.049, "largest_force_left_eV_per_angstrom": 0.48, "dopants": {"Sn": {"effective_coordination_number": 4.98, "oxygen_bond_angstrom": 2.029, "share_of_its_oxygens_on_Si": 0.33, "share_of_its_oxygens_on_Hf": 0.5}}, "Si_O_Si_bridges": 41, "oxygens_on_one_Si": 14, "O_O_bonds": 0}, "structure_from_the_learned_potentials": {"cell_angstrom": [10.5, 10.5, 31.0], "elements": "O O Si Si Si O O O Si O O Si O O Si O Si O Si Si O O O O O Si O Si O O O O Si O Si Si O O Si O O O O Si O O O O O O Si O O Si O O O O O O Si O Si O Si Si O O O Si Si O O O O O O O Hf O O Hf O Hf O Hf Hf O Hf O Hf Hf O O Hf O O O Hf O O O O O O Hf O O Hf O O Hf O O Hf O Hf O Hf O Hf Hf Hf O Hf O Hf O O O Hf O O O O O O O O O Hf O O Hf Sn Sn Sn O Sn O Sn O O O O O O Sn O Sn Sn O O O O Sn Sn Sn O O O O O O O O O O O Sn", "tags": "111000111001100110111010000111100000001000100111101011110011111010111000221111211121221112211211222122211221112111112111122122111212121122111112111111111111111111111111111111111111", "positions_angstrom": [[6.406, 9.125, 10.734], [5.47, 0.977, 10.974], [0.841, 6.282, 10.979], [5.177, 0.056, 6.993], [10.236, 8.836, 7.378], [8.065, 0.122, 8.692], [0.105, 3.018, 12.332], [1.559, 10.388, 10.641], [5.935, 2.418, 11.524], [1.141, 4.42, 7.772], [4.697, 5.555, 5.812], [1.558, 3.406, 11.783], [7.512, 2.794, 11.598], [2.021, 5.082, 5.407], [1.091, 3.98, 6.206], [1.522, 7.707, 11.414], [5.583, 8.278, 14.14], [6.965, 6.523, 6.955], [9.408, 0.03, 9.609], [4.782, 4.725, 9.602], [1.052, 6.377, 9.385], [5.476, 10.496, 8.555], [8.103, 6.749, 9.401], [4.266, 1.364, 6.593], [8.49, 2.088, 6.963], [3.159, 6.142, 5.938], [2.283, 10.496, 5.622], [5.243, 10.088, 10.161], [3.822, 9.352, 10.692], [10.365, 1.31, 9.301], [4.972, 6.088, 10.486], [9.384, 10.019, 6.582], [2.674, 8.983, 6.136], [4.204, 9.258, 6.713], [2.622, 1.268, 6.606], [8.585, 3.684, 6.619], [8.774, 4.814, 7.799], [2.877, 6.382, 7.525], [1.444, 1.187, 9.631], [6.706, 0.15, 6.386], [2.934, 7.616, 5.254], [1.292, 8.655, 6.967], [2.227, 9.299, 13.063], [8.154, 0.487, 7.114], [1.854, 2.555, 6.027], [8.852, 8.1, 11.669], [3.197, 4.614, 9.353], [7.107, 8.725, 13.896], [4.834, 4.98, 12.898], [9.471, 7.399, 7.186], [4.164, 3.621, 13.489], [7.084, 4.106, 6.028], [7.148, 6.08, 11.851], [7.611, 3.92, 15.625], [5.258, 3.487, 10.515], [5.051, 7.476, 12.844], [10.009, 3.853, 5.773], [5.543, 4.683, 8.176], [6.777, 1.297, 19.484], [9.8, 5.888, 11.257], [8.412, 6.707, 11.004], [8.819, 4.165, 16.688], [2.333, 9.175, 11.407], [2.164, 1.002, 8.165], [5.527, 6.149, 12.009], [2.068, 5.464, 8.588], [6.473, 5.057, 15.975], [5.26, 2.475, 13.046], [4.802, 9.756, 14.346], [8.352, 6.4, 7.818], [6.032, 5.204, 6.702], [10.206, 9.215, 8.959], [9.533, 3.413, 24.102], [2.028, 10.274, 23.483], [10.257, 2.003, 21.814], [8.449, 3.457, 19.683], [6.707, 2.565, 15.703], [2.727, 9.248, 17.933], [3.47, 8.674, 23.931], [2.084, 10.119, 20.283], [7.59, 6.924, 23.302], [6.242, 10.296, 18.255], [10.112, 8.757, 25.746], [6.098, 3.761, 22.918], [2.058, 1.679, 25.408], [3.239, 1.637, 23.745], [4.789, 4.148, 16.843], [5.222, 5.782, 22.913], [3.848, 8.889, 20.052], [4.287, 3.456, 23.897], [8.845, 1.494, 23.897], [0.809, 0.172, 21.834], [3.047, 5.014, 17.849], [6.969, 4.83, 24.642], [6.159, 0.087, 22.814], [5.316, 3.974, 20.803], [9.924, 7.107, 23.86], [7.371, 7.82, 25.673], [6.095, 6.694, 24.721], [7.831, 1.069, 21.964], [10.038, 10.248, 23.606], [1.663, 3.629, 23.608], [2.139, 8.725, 25.561], [6.941, 2.266, 23.906], [8.237, 7.273, 16.767], [0.785, 7.0, 25.321], [1.882, 6.889, 23.623], [2.276, 1.72, 21.974], [6.313, 7.481, 21.733], [1.631, 1.711, 17.829], [2.051, 5.104, 25.631], [9.085, 8.437, 20.338], [5.535, 9.369, 21.154], [4.838, 2.828, 18.174], [8.596, 1.628, 20.294], [5.028, 1.668, 22.036], [8.878, 5.317, 23.862], [10.019, 0.116, 20.012], [1.363, 3.508, 21.524], [7.382, 10.2, 16.444], [1.316, 6.951, 21.527], [3.182, 5.25, 23.922], [0.67, 3.462, 25.302], [3.048, 8.315, 21.941], [8.541, 8.617, 24.268], [10.054, 1.497, 25.59], [1.718, 7.252, 17.747], [10.472, 5.156, 22.096], [7.898, 4.531, 22.15], [7.538, 10.41, 24.266], [4.058, 5.255, 19.902], [10.074, 5.288, 25.643], [7.759, 6.772, 20.384], [5.555, 8.465, 23.484], [0.461, 6.251, 14.211], [2.681, 5.236, 21.69], [4.1, 6.84, 24.983], [4.466, 0.098, 24.169], [5.284, 7.58, 15.577], [5.373, 5.629, 18.21], [9.045, 5.104, 20.554], [0.43, 4.092, 19.751], [4.446, 0.259, 19.293], [0.846, 10.347, 25.196], [10.236, 5.01, 15.56], [3.518, 9.692, 16.065], [6.355, 6.994, 17.184], [3.998, 3.683, 15.085], [4.764, 2.104, 20.052], [0.19, 8.526, 18.122], [6.353, 0.675, 15.028], [7.965, 8.912, 21.938], [9.026, 0.222, 11.185], [2.047, 0.268, 15.361], [1.913, 2.493, 10.468], [8.041, 9.285, 18.749], [5.361, 8.474, 18.242], [1.071, 8.172, 14.255], [7.423, 0.786, 13.339], [1.058, 10.411, 18.595], [0.601, 1.471, 15.853], [4.84, 6.984, 20.447], [0.258, 8.678, 21.61], [10.061, 0.385, 17.229], [2.445, 7.082, 19.625], [8.867, 2.393, 12.975], [7.7, 9.585, 12.162], [1.544, 3.701, 18.168], [1.667, 5.013, 11.534], [2.856, 3.294, 19.928], [5.004, 0.45, 16.598], [8.491, 4.085, 14.219], [9.642, 1.54, 14.586], [0.983, 3.464, 16.098], [0.561, 5.771, 17.233], [10.049, 9.04, 15.084], [10.272, 6.757, 20.112], [2.734, 3.175, 12.881], [2.397, 7.919, 15.804], [9.062, 9.106, 16.831]]}, "structure_after_r2SCAN": {"cell_angstrom": [10.5, 10.5, 31.0], "elements": "O O Si Si Si O O O Si O O Si O O Si O Si O Si Si O O O O O Si O Si O O O O Si O Si Si O O Si O O O O Si O O O O O O Si O O Si O O O O O O Si O Si O Si Si O O O Si Si O O O O O O O Hf O O Hf O Hf O Hf Hf O Hf O Hf Hf O O Hf O O O Hf O O O O O O Hf O O Hf O O Hf O O Hf O Hf O Hf O Hf Hf Hf O Hf O Hf O O O Hf O O O O O O O O O Hf O O Hf Sn Sn Sn O Sn O Sn O O O O O O Sn O Sn Sn O O O O Sn Sn Sn O O O O O O O O O O O Sn", "tags": "111000111001100110111010000111100000001000100111101011110011111010111000221111211121221112211211222122211221112111112111122122111212121122111112111111111111111111111111111111111111", "positions_angstrom": [[6.442, 9.236, 10.768], [5.254, 0.996, 10.933], [0.873, 6.348, 10.987], [5.177, 0.056, 6.993], [10.236, 8.836, 7.378], [8.065, 0.122, 8.692], [0.165, 3.113, 11.959], [1.6, 10.458, 10.58], [5.933, 2.383, 11.36], [1.141, 4.42, 7.772], [4.697, 5.555, 5.812], [1.666, 3.485, 11.618], [7.51, 2.615, 11.194], [2.021, 5.082, 5.407], [1.091, 3.98, 6.206], [1.506, 7.814, 11.382], [5.652, 8.515, 13.872], [6.965, 6.523, 6.955], [9.453, 0.07, 9.558], [4.78, 4.764, 9.582], [1.076, 6.403, 9.388], [5.476, 10.496, 8.555], [8.104, 6.752, 9.384], [4.266, 1.364, 6.593], [8.49, 2.088, 6.963], [3.159, 6.142, 5.938], [2.283, 10.496, 5.622], [5.236, 10.089, 10.126], [3.838, 9.27, 10.482], [10.387, 1.363, 9.243], [5.03, 6.144, 10.408], [9.384, 10.019, 6.582], [2.674, 8.983, 6.136], [4.204, 9.258, 6.713], [2.622, 1.268, 6.606], [8.585, 3.684, 6.619], [8.774, 4.814, 7.799], [2.877, 6.382, 7.525], [1.467, 1.25, 9.592], [6.706, 0.15, 6.386], [2.934, 7.616, 5.254], [1.292, 8.655, 6.967], [2.477, 9.444, 12.877], [8.154, 0.487, 7.114], [1.854, 2.555, 6.027], [8.966, 8.177, 11.513], [3.198, 4.654, 9.368], [7.231, 8.67, 13.736], [4.885, 5.038, 12.786], [9.471, 7.399, 7.186], [4.228, 3.682, 13.361], [7.084, 4.106, 6.028], [7.186, 6.207, 11.827], [7.748, 4.328, 14.913], [5.184, 3.522, 10.514], [5.036, 7.561, 12.731], [10.009, 3.853, 5.773], [5.543, 4.683, 8.176], [7.214, 1.798, 19.077], [9.838, 5.914, 11.245], [8.469, 6.753, 10.967], [9.02, 4.568, 15.92], [2.4, 9.225, 11.261], [2.164, 1.002, 8.165], [5.569, 6.24, 11.932], [2.068, 5.464, 8.588], [6.715, 5.564, 15.321], [5.387, 2.513, 12.989], [4.986, 10.035, 13.943], [8.352, 6.4, 7.818], [6.032, 5.204, 6.702], [10.206, 9.215, 8.959], [10.19, 3.867, 23.619], [2.684, 10.728, 23.0], [10.885, 2.45, 21.348], [9.038, 3.888, 19.163], [6.778, 3.059, 15.394], [3.09, 9.483, 17.619], [4.127, 9.128, 23.449], [2.572, 10.495, 19.815], [8.249, 7.394, 22.808], [6.597, 10.808, 17.869], [10.769, 9.211, 25.264], [6.758, 4.212, 22.461], [2.715, 2.133, 24.925], [3.896, 2.091, 23.262], [5.258, 4.443, 16.426], [5.886, 6.253, 22.436], [4.389, 9.284, 19.612], [4.944, 3.91, 23.415], [9.502, 1.948, 23.415], [1.411, 0.618, 21.378], [3.551, 5.339, 17.427], [7.626, 5.284, 24.16], [6.814, 0.506, 22.324], [5.866, 4.404, 20.391], [10.581, 7.561, 23.378], [8.028, 8.274, 25.19], [6.752, 7.148, 24.239], [8.446, 1.55, 21.469], [10.695, 10.703, 23.124], [2.32, 4.083, 23.126], [2.796, 9.179, 25.079], [7.623, 2.742, 23.44], [8.529, 7.824, 16.469], [1.442, 7.454, 24.839], [2.538, 7.343, 23.14], [2.909, 2.144, 21.492], [6.934, 7.92, 21.25], [2.135, 2.091, 17.358], [2.708, 5.558, 25.148], [9.671, 8.922, 19.811], [6.112, 9.796, 20.66], [5.34, 3.178, 17.794], [9.084, 2.031, 19.74], [5.637, 2.086, 21.618], [9.535, 5.771, 23.38], [10.572, 0.568, 19.587], [1.952, 3.918, 21.084], [7.596, 10.77, 16.024], [1.93, 7.384, 21.113], [3.839, 5.704, 23.44], [1.327, 3.916, 24.82], [3.647, 8.747, 21.484], [9.198, 9.071, 23.785], [10.711, 1.951, 25.107], [1.81, 7.58, 17.716], [11.083, 5.679, 21.579], [8.55, 4.983, 21.638], [8.195, 10.864, 23.783], [4.61, 5.675, 19.472], [10.731, 5.742, 25.16], [8.45, 7.24, 19.888], [6.212, 8.919, 23.002], [0.61, 6.6, 13.856], [3.294, 5.662, 21.25], [4.757, 7.294, 24.5], [5.123, 0.552, 23.687], [5.245, 8.041, 15.41], [5.919, 5.937, 17.78], [9.663, 5.525, 20.026], [1.005, 4.481, 19.32], [4.854, 0.708, 18.922], [1.503, 10.801, 24.713], [10.66, 5.393, 15.292], [3.793, 9.787, 15.734], [6.666, 7.423, 16.77], [4.084, 3.76, 14.946], [5.237, 2.547, 19.689], [0.428, 9.066, 17.721], [6.329, 1.168, 14.675], [8.546, 9.41, 21.406], [9.162, 0.303, 11.155], [2.21, 0.34, 15.141], [2.043, 2.562, 10.328], [8.459, 9.94, 18.376], [5.815, 8.933, 17.878], [1.223, 8.507, 14.068], [7.564, 0.875, 13.165], [1.535, 10.839, 18.126], [0.941, 1.819, 15.363], [5.466, 7.376, 19.985], [0.8, 9.065, 21.109], [10.416, 0.914, 16.853], [3.061, 7.43, 19.263], [8.958, 2.391, 12.557], [7.845, 9.634, 12.106], [2.088, 4.045, 17.728], [1.768, 5.115, 11.538], [3.396, 3.683, 19.506], [5.12, 0.76, 16.228], [8.295, 4.101, 13.434], [9.893, 1.806, 14.218], [1.306, 3.783, 15.663], [0.935, 5.962, 17.0], [10.101, 9.409, 14.619], [11.015, 7.193, 19.405], [2.815, 3.178, 12.747], [2.445, 8.137, 15.603], [9.294, 9.71, 16.422]]}, "run_times": ["melt and quench of 2 cells with the learned potential PET-MAD, 64 runs (180 atoms): 2,368 to 6,278 s each on 4 vCPUs (AMD EPYC, Intel Xeon).", "r²SCAN relaxation, 126 runs (180 atoms): 95 to 953 s each on 16 vCPUs (AMD EPYC, Intel Xeon).", "HSE06 single point, 4 runs (180 atoms): 495 to 912 s each on 16 vCPUs (AMD EPYC, Intel Xeon)."]}